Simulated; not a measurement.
{"formula": "YSc14Zr", "space_group": "P4/mmm", "property": "altermagnetism and spin splitting", "method": {"name": "r²SCAN", "program": "dft", "known_error": "Its classing of a given order agreed with a second analysis for all 137 antiferromagnets in our tests, so it is as sure as the calculated order and structure."}, "notes": ["The remaining notes are on the crystal's structure and ground state.", "r²SCAN can give a metal moments that are too large, or that the real one lacks, and can choose the wrong order."], "values": {"is_altermagnet": false, "largest_spin_moment_within_a_sphere_μB": 0.67, "best_other_order_less_best_altermagnet_meV_per_magnetic_atom": -80}, "structure": {"cell": {"a": 6.808, "c": 8.758}, "sites": [["Y", "1a", 0, 0, 0], ["Sc", "1b", 0, 0, 0.5], ["Sc", "1d", 0.5, 0.5, 0.5], ["Sc", "2e", 0, 0.5, 0.5], ["Sc", "2f", 0, 0.5, 0], ["Sc", "8r", 0.2557, 0.2557, 0.249], ["Zr", "1c", 0.5, 0.5, 0]], "relaxed_in": "r²SCAN", "starting_structure": "a calculated one from the Alexandria database"}, "ground_state": {"method": "r²SCAN", "program": "dft", "energy_above_hull_meV_per_atom": 78, "magnetic_order": "antiferromagnetic"}, "notes_on_the_results": {"notes": ["In the calculated order, spins are parallel out to 7.61 Å, and opposed in all of the Sc1–Sc1 pairs at 8.76 Å and in all of the Sc2–Sc2 pairs at 8.76 Å. An element's sites are numbered as they come in the structure. The real crystal's pattern can be another.", "It isn't an altermagnet, since a translation takes one spin's atoms to the other's, which makes the two spins' bands the same at every k-point. Of the orders that were searched, the best altermagnet lies 80 meV per magnetic atom higher. That compares the best order of each sort on the structure and k-points of the search's rougher runs, and so leaves out what each gains by relaxing."]}}